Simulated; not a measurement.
{"formula": "ZnIn6Bi", "space_group": "C2/m", "property": "plasma frequency and Fermi velocity", "method": {"name": "r²SCAN", "program": "The DFT code and BoltzTraP2 26.3.1", "known_error": "In our tests on 28 metals, its plasma frequencies missed the measured ones by 13% in the median and were mostly too high, most of all in the magnets Fe and FeSn, at 1.7 and 2.6 times the measured."}, "notes": ["BoltzTraP2 interpolated the bands from 5880 irreducible k-points. The sums over the Fermi surface are at 300 K, without spin–orbit coupling. The plasma frequency is Drude's, unscreened. All electrons are taken to have one mean free path λ, which isn't calculated. Correlations that make electrons heavier are left out."], "values": {"plasma_frequency_eV": 7.35, "rms_fermi_velocity_1e5_m_per_s": 11.2, "resistivity_times_mean_free_path_1e-16_ohm_m2": 10.8, "lowest_plasma_frequency_eV": 6.81, "highest_plasma_frequency_eV": 7.64, "resistivity_times_mean_free_path_along_best_axis_1e-16_ohm_m2": 9.89, "resistivity_times_mean_free_path_along_worst_axis_1e-16_ohm_m2": 12.4}, "structure": {"cell": {"a": 7.234, "b": 10.693, "c": 6.105, "beta": 117.68}, "sites": [["Zn", "2a", 0, 0, 0], ["In", "4i", 0.4776, 0, 0.2346], ["In", "8j", 0.2218, 0.2361, 0.2398], ["Bi", "2c", 0, 0, 0.5]], "relaxed_in": "r²SCAN", "starting_structure": "a calculated one from the Alexandria database"}, "ground_state": {"method": "r²SCAN", "program": "dft", "energy_above_hull_meV_per_atom": 86, "magnetic_order": "none"}, "notes_on_the_results": {"notes": ["The plasma frequency is 7.64 eV at 9° from c, 7.56 along b and 6.81 at 9° from the normal to the bc plane, with a root mean square of 7.35. On their own k-mesh, these sums have 0.43 states per eV and atom at the Fermi level.", "The resistivity times λ is 9.89 × 10⁻¹⁶ Ω m² at 8° from c, 10.3 along b and 12.4 at 8° from the normal to the bc plane, with a harmonic mean of 10.8."]}, "run_times": {"this_property": ["r²SCAN single point with band energies, 11 runs (8 atoms, 216 k-points): from 11 s (bands at 320 k-points) to 43 s (bands at 1,960 k-points) on 16 vCPUs (AMD EPYC), summing to 4.6 min.", "BoltzTraP2, band interpolation and Boltzmann transport, 4 runs (8 atoms, 7 bands): from 16 s (275 irreducible k-points) to 43 s (2,063 irreducible k-points) on 4 vCPUs (AMD EPYC), summing to 97 s.", "BoltzTraP2, band interpolation and Boltzmann transport (8 atoms, 7 bands, 5,880 irreducible k-points): 93 s on 32 vCPUs (AMD EPYC).", "Together these used 2.2 vCPU-hours."]}}